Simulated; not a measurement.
{"formula": "V3SBr4Cl3", "space_group": "Cm", "property": "magnetic ground state among collinear orders", "method": {"name": "r²SCAN+U+rVV10 (U = 1 eV on V)", "program": "dft", "known_error": "On oxides and halides with a U in our tests, it told rightly whether a magnet has a net moment or is an antiferromagnet in 158 of 184, missed measured ordered moments by 0.3 μB on average, and gave an order to 10 of 11 that really have none. Its competing phases and elements may have used any of our builds. Put on one zero, their energies agreed within 0.13 meV per atom in nine of ten, but about one magnetic run in fifty ended in another state."}, "notes": ["The moments are spins alone, and a site's is that within a sphere whose radius is about 0.4 of its atom's shortest bond.", "A label such as V2 counts that element's sites, in the structure's order.", "In our tests on five chlorides and bromides, the gap in r²SCAN with a U was up to 1.5 eV too narrow.", "With a U, an order of the d orbitals can distort a crystal far more than it really does."], "caution": "Some of these results are doubtful; see the notes after them.", "structure": {"cell": {"a": 12.532, "b": 7.119, "c": 5.939, "beta": 90.53}, "sites": [["V", "2a", 0, 0, 0], ["V", "4b", 0.2366, 0.232, 0.9937], ["S", "2a", 0.1586, 0, 0.7663], ["Br", "2a", 0.6571, 0, 0.7635], ["Br", "2a", 0.8243, 0, 0.2477], ["Br", "4b", 0.4086, 0.2507, 0.766], ["Cl", "2a", 0.3149, 0, 0.2341], ["Cl", "4b", 0.0792, 0.2359, 0.2282]], "relaxed_in": "r²SCAN+U+rVV10 (U = 1 eV on V)", "starting_structure": "a calculated one, made by putting other elements into a structure from the Materials Project or the Crystallography Open Database and relaxing it with the learned potential PET-OMat"}, "values": {"magnetic_order": "antiferromagnetic", "kind_of_order_is_decided_in_this_method": true, "net_moment_μB_per_formula_unit": 0.0, "site_moments_μB": {"V2": [1.74, -1.74], "V1": [1.74, -1.74], "S": [0.06, -0.06], "Br3": [0.04, -0.04]}, "list_of_orders": [{"order": "the ground state's order (spins opposed in 2/3 of the V–V pairs at 3.40 Å, none at 3.80 Å and none at 5.93 Å)", "energy_meV_per_magnetic_atom": -0.4}, {"order": "parallel spins", "energy_meV_per_magnetic_atom": 0}, {"order": "spins opposed in 2/3 of the V–V pairs at 3.40 Å, none at 3.80 Å and all at 5.93 Å", "energy_meV_per_magnetic_atom": 0.0}, {"order": "spins opposed in none of the V–V pairs at 3.40 Å, none at 3.80 Å and all at 5.93 Å", "energy_meV_per_magnetic_atom": 0.6}]}, "ground_state": {"method": "r²SCAN+U+rVV10", "program": "dft", "energy_above_hull_meV_per_atom": 34}, "notes_on_the_results": {"notes": ["By their coarse meshes of k-points, the list's energies can be several meV off.", "The crystal's relaxation began in space group P3m1 with 11 atoms in the primitive cell, and didn't keep that symmetry.", "Spins are parallel out to 3.30 Å, and opposed in all of the V1–V2 pairs at 3.39 Å and in none at 3.81 Å. The spins form (100) layers 3.0 to 3.3 Å apart, two up and two down.", "This is the lowest state found from 15 collinear starts. The list's distances and energies, per V, are from rougher runs with fewer k-points, on the structure relaxed from parallel spins. With the two compared states relaxed and with the full k-points, this state lies 10.1 meV per V below parallel spins. The list leaves out further states, from +0.8 up.", "The electrons with a U may settle in several states, and this is the lowest that a search found in this cell. The orbitals with a U have less symmetry than the starting structure, and the atoms were free to follow."]}}